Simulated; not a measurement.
{"formula": "Ba2SrGa2Sn2", "space_group": "Immm", "property": "relaxed structure and formation energy", "method": {"name": "r²SCAN", "program": "dft", "known_error": "On alloys and other crystals with few anions or none in our tests, it missed measured formation enthalpies by 0.05 eV per atom and volumes by 1.5% on average. Its competing phases and elements may have used any of our builds. Put on one zero, their energies agreed within 0.13 meV per atom in nine of ten, but about one magnetic run in fifty ended in another state."}, "notes": ["A learned potential took the relaxation's first steps, and DFT finished it. No distortion of lower symmetry was looked for, except any that an order of spins or orbitals brings, so the crystal may be unstable against one.", "The values with spin–orbit coupling rest on a further run, with no atom moved. All the others leave it out.", "The hull is built from a list of measured and predicted phases of these elements, in the same method. Most of those were relaxed by a learned potential and then loosely by DFT, which in a few left the potential's cell as it was.", "The states at the Fermi level are averaged over about 0.1 eV.", "Our list of phases has no other structure of this formula, so none was compared.", "r²SCAN puts grey tin, the reference for Sn, about 0.1 eV per atom too far below white tin, the metal (against the real difference in Mehl et al., arXiv:2010.07168). So a metal's formation energy can be about 0.1 eV too high for each Sn atom, as our fit to measured intermetallics also finds, with a wide scatter. That changes its energy above the hull only where elemental Sn is a competing phase."], "values": {"formation_energy_eV_per_atom": -0.716, "energy_above_hull_meV_per_atom": 26, "cohesive_energy_eV_per_atom": 3.3, "band_gap_eV": 0.0, "states_at_fermi_level_per_eV_per_atom": 0.29, "unenhanced_sommerfeld_coefficient_mJ_per_K2_per_mol_of_atoms": 0.67, "density_g_per_cm3": 5.19, "volume_Å3_per_atom": 33.79, "magnetic_order": "none", "formation_energy_with_spin_orbit_eV_per_atom": -0.717, "band_gap_with_spin_orbit_eV": 0.0, "states_at_fermi_level_with_spin_orbit_per_eV_per_atom": 0.29, "dimensions_of_bonding": 3, "is_polar": false, "nearest_neighbours_Å": {"Ga–Ga": 2.4, "Ga–Sn": 2.73, "Ba–Sn": 3.55, "Sr–Ga": 3.62}, "neighbours": {"Ba": "5 Sn (4 at 3.55 and 1 at 3.82 Å), 2 Ga at 3.55 Å, 2 Sr at 4.32 Å and 6 Ba (4 at 4.45 and 2 at 4.56 Å)", "Sr": "8 Ga at 3.62 Å, 4 Sn at 3.72 Å and 4 Ba at 4.32 Å", "Ga": "1 Ga at 2.40 Å, 2 Sn at 2.73 Å, 2 Ba at 3.55 Å and 4 Sr at 3.62 Å", "Sn": "2 Ga at 2.73 Å (113° apart), 5 Ba (4 at 3.55 and 1 at 3.82 Å) and 2 Sr at 3.72 Å"}, "lowest_mixture_of_other_formulas": [{"formula": "BaSn", "space_group": "Cmcm", "share_of_atoms": 0.571, "formation_energy_eV_per_atom": -0.846, "structure_is_from": "the Materials Project"}, {"formula": "SrGa2", "space_group": "P6/mmm", "share_of_atoms": 0.429, "formation_energy_eV_per_atom": -0.602, "structure_is_from": "the Materials Project"}], "energy_above_that_mixture_meV_per_atom": 26}, "structure": {"cell": {"a": 4.558, "b": 5.09, "c": 20.394}, "sites": [["Ba", "4i", 0, 0, 0.1801], ["Sr", "2b", 0, 0.5, 0.5], ["Ga", "4j", 0.5, 0, 0.4412], ["Sn", "4i", 0, 0, 0.3673]], "relaxed_in": "r²SCAN", "before_relaxation": {"source": "a calculated one from the Open Quantum Materials Database", "space_group": "Immm", "cell": {"a": 4.591, "b": 5.095, "c": 20.461}, "sites": [["Ba", "4i", 0, 0, 0.1807], ["Sr", "2b", 0, 0.5, 0.5], ["Ga", "4j", 0.5, 0, 0.4405], ["Sn", "4i", 0, 0, 0.3653]]}}, "notes_on_the_results": {"notes": ["The formation energy is relative to bcc Ba, fcc Sr (ferromagnetic in r²SCAN, unlike the real metal; the moments lower that metal by about 8 meV per Sr atom), α-Ga and grey Sn.", "No moments survive from a start with parallel spins.", "Its electrons could fill whole bands, but these overlap the next by at least 0.83 eV."]}, "run_times": {"relaxation_and_ground_state": ["The learned potential PET-MAD, first guess at the structure, which DFT may not use (7 atoms): 14 s on 4 vCPUs (AMD EPYC).", "r²SCAN single point, 4 runs (7 atoms): from 8 s (128 k-points, light settings) to 21 s (384 k-points) on 4 vCPUs (AMD EPYC), summing to 53 s.", "r²SCAN relaxation (7 atoms, 160 k-points, 6 steps): 11 s on 16 vCPUs (AMD EPYC).", "r²SCAN single point with band energies (7 atoms, 240 k-points, bands at 220 k-points): 9 s on 16 vCPUs (AMD EPYC).", "r²SCAN single point with density of states (7 atoms, 144 k-points, 1,152-point k-mesh for the density of states): 14 s on 16 vCPUs (AMD EPYC).", "r²SCAN+SOC single point with density of states (7 atoms, 144 k-points, 1,152-point k-mesh for the density of states): 30 s on 16 vCPUs (AMD EPYC).", "Together these used 22 vCPU-minutes."]}}